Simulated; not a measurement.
{"material": "amorphous SiO₂/largely crystalline HfO₂ with an oxide layer of 50% Eu and 50% La", "family": "dipole layers between amorphous silica and largely crystalline hafnia", "design": {"dopant": "La", "codopant": "Eu", "share": 50}, "added_cations_1e14_per_cm2": {"Eu": 3.63, "La": 3.63}, "method": "Learned potentials made this structure. NEP89 quenched the two films, and PET-MAD relaxed them, and then, with every mass set to 25 u, melted the middle of the stack at 5000 K, held it at 3200 K for 4.5 ps, cooled it to 1400 K in 9 ps and then to 100 K, and relaxed it. r²SCAN in VASP at 420 eV (PAW, Γ point, dipole correction) then relaxed it for up to 12 steps, towards 0.12 eV/Å. Atoms tagged 0 stayed where the potentials put them, and those tagged 2 moved as one body. A threshold shift is the vacuum step of a blank, which is the same stack with a layer of HfO₂, less this stack's. The learned potential is poor for open 4f shells, so it melted Y in place of Eu, and only the DFT relaxation tells the two apart. There Eu is trivalent, with its 4f electrons held in the core, so their levels are left out of the gap. Our DFT code has no PAW file of Eu, Gd or Yb with 4f in the core, so VASP calculated these cells. The undoped ones are our DFT code's.", "check_against_measurements": "This method missed its check: for six elements, differences between mean shifts were 0.32 V off, where 0.25 was allowed and predicting no change gives 0.44. That supports a large change's direction, and not its size. The other quantities are unchecked. No measured shift was compared for Eu.", "limits": "There is no silicon channel, gate metal or fixed charge, and the layer was put at the interface by hand. The potentials have no explicit long-range electrostatics. PET-MAD's energies favour large dipoles more than r²SCAN's do, so it probably exaggerates differences between layers. The slab's free faces can set its gap. The melt's height is fixed by an assumed volume for each oxide, which the added thickness mostly repeats.", "note": "This is one small glass. Its step scatters from glass to glass by 0.6 to 1.2 V, depending on the layer, so only the mean of many is a prediction. A state's shares are of its weight inside VASP's PAW spheres, and another division would give other shares.", "zero_of_the_shifts": "The blank only adds HfO₂ to HfO₂, which should shift nothing, yet its vacuum step lies 0.26 ± 0.05 V from that of the stack with no layer, for an unknown cause. So the zero of these shifts is unsure by about that much, and those from the blank were mostly more negative than the measured ones.", "threshold_shift_of_all_cells_V": {"mean": -0.536, "standard_error": 0.068, "cells": 127, "mean_from_the_stack_with_no_layer": -0.275}, "r2SCAN": {"vacuum_step_hafnia_less_silica_eV": -1.526, "slab_gap_eV": 4.355, "highest_filled_state_shares": {"O": 0.88, "Si": 0.0, "Hf": 0.04, "Eu": 0.01, "La": 0.07}, "lowest_empty_state_shares": {"O": 0.15, "Si": 0.0, "Hf": 0.84, "Eu": 0.0, "La": 0.0}, "threshold_shift_V": -0.335, "largest_force_left_eV_per_angstrom": 0.309, "dopants": {"Eu": {"effective_coordination_number": 4.84, "oxygen_bond_angstrom": 2.284, "share_of_its_oxygens_on_Si": 0.82, "share_of_its_oxygens_on_Hf": 0.24}, "La": {"effective_coordination_number": 4.62, "oxygen_bond_angstrom": 2.364, "share_of_its_oxygens_on_Si": 0.47, "share_of_its_oxygens_on_Hf": 0.63}}, "Si_O_Si_bridges": 38, "oxygens_on_one_Si": 20, "O_O_bonds": 0}, "structure_from_the_learned_potentials": {"cell_angstrom": [10.5, 10.5, 29.0], "elements": "O O O O Si O Si O O O O O Si O O Si Si Si O Si Si O O O Si O Si O O Si O O O Si O O O O O Si Si O O Si O O O O O Si Si O O O O O O Si Si O Si O O O Si Si O O Si O O Si O Hf Hf O O O O O O O O O O O O Hf O O Hf Hf O O O Hf Hf O O Hf O Hf Hf O Hf Hf Hf Hf O O Hf O Hf O O O O O O O O O O Hf O O O O Hf Hf Hf Hf O O O O Hf O Hf O O Hf O O Eu La Eu Eu O O O Eu O O La La O O O O La O O O", "tags": "01001111001000010100011011110001001000001110110010001011111100011010110121211222221112211222122211121112112111222212111121112122211212222221211111111111111111111111", "positions_angstrom": [[7.958, 3.794, 7.419], [6.161, 8.493, 9.758], [5.118, 6.359, 5.119], [9.864, 5.05, 5.868], [3.024, 9.406, 9.389], [0.875, 3.329, 9.77], [3.175, 3.404, 14.704], [8.978, 0.313, 15.49], [9.252, 0.925, 7.57], [0.346, 1.408, 5.438], [4.94, 4.014, 11.664], [6.62, 9.999, 7.433], [1.799, 3.466, 8.382], [5.679, 4.941, 7.208], [5.818, 0.955, 5.26], [1.535, 7.676, 11.079], [1.825, 1.175, 6.115], [7.008, 8.033, 11.053], [1.164, 7.209, 6.326], [4.845, 2.131, 5.811], [5.746, 4.946, 5.575], [6.436, 3.532, 9.497], [6.244, 1.633, 11.443], [1.703, 10.051, 6.121], [1.025, 0.07, 11.003], [6.194, 7.175, 12.113], [8.182, 3.984, 13.333], [7.665, 3.818, 11.736], [5.318, 7.782, 7.449], [0.31, 5.913, 6.9], [3.46, 8.271, 5.774], [3.67, 1.884, 15.101], [8.858, 8.914, 8.6], [5.643, 9.071, 8.382], [2.999, 8.133, 10.437], [2.117, 8.838, 8.199], [7.311, 4.863, 5.11], [4.976, 3.59, 5.059], [1.847, 2.175, 7.403], [2.095, 8.552, 6.601], [9.453, 7.51, 9.222], [1.044, 9.13, 14.496], [10.346, 0.264, 9.871], [9.296, 1.217, 5.941], [9.819, 3.946, 13.04], [3.222, 3.823, 9.048], [4.357, 10.012, 8.7], [9.771, 6.56, 7.925], [8.33, 7.237, 10.405], [6.4, 3.652, 7.892], [5.002, 7.804, 5.849], [8.697, 2.614, 5.365], [0.391, 7.475, 9.946], [8.28, 0.032, 5.392], [7.857, 0.64, 9.754], [0.917, 1.306, 12.015], [4.604, 4.193, 14.764], [9.066, 0.004, 8.877], [7.504, 0.57, 11.367], [10.3, 6.403, 18.224], [6.719, 10.214, 5.796], [3.318, 1.574, 5.537], [5.481, 2.404, 7.321], [0.992, 9.107, 11.745], [10.393, 7.784, 17.322], [8.514, 4.124, 5.923], [2.404, 0.173, 10.162], [6.064, 8.851, 5.171], [6.224, 3.255, 11.087], [7.3, 9.501, 11.799], [1.253, 4.799, 7.632], [2.134, 8.256, 15.283], [6.269, 2.441, 22.118], [8.838, 9.368, 19.827], [7.734, 2.439, 23.51], [10.154, 0.569, 20.207], [7.718, 4.321, 19.984], [1.016, 5.942, 22.121], [1.016, 9.446, 22.117], [1.019, 2.444, 22.127], [8.992, 9.454, 21.92], [3.78, 7.695, 23.876], [5.772, 0.551, 16.452], [7.616, 0.607, 19.998], [10.169, 4.262, 20.17], [6.586, 4.187, 23.94], [3.743, 9.456, 21.921], [6.086, 0.605, 18.59], [2.654, 6.898, 14.535], [3.778, 4.193, 23.887], [5.156, 7.69, 22.411], [7.739, 5.938, 23.509], [10.079, 7.749, 20.397], [1.341, 7.694, 23.929], [8.994, 2.442, 21.928], [5.15, 0.692, 22.41], [6.353, 4.435, 18.566], [2.044, 4.024, 15.708], [4.983, 7.712, 20.306], [10.4, 0.694, 22.412], [2.652, 4.449, 19.112], [6.248, 7.717, 18.638], [3.52, 9.233, 19.812], [6.592, 7.689, 23.936], [3.616, 6.0, 19.818], [3.461, 0.465, 16.655], [7.739, 9.443, 23.506], [3.52, 2.584, 19.73], [1.704, 2.122, 19.227], [9.935, 5.093, 15.75], [2.488, 5.942, 23.506], [6.266, 9.441, 22.121], [2.487, 2.443, 23.515], [9.026, 4.193, 23.883], [7.631, 6.114, 18.159], [1.334, 0.691, 23.939], [6.495, 7.202, 15.688], [6.811, 4.336, 16.586], [10.209, 9.221, 18.17], [4.332, 1.983, 17.992], [9.026, 0.691, 23.885], [2.474, 7.578, 19.641], [4.942, 4.126, 20.202], [9.045, 6.036, 19.84], [6.583, 0.692, 23.935], [6.938, 2.456, 18.452], [3.776, 0.694, 23.883], [1.338, 4.195, 23.941], [10.404, 7.694, 22.408], [8.656, 2.44, 19.791], [0.643, 0.693, 18.325], [10.402, 4.191, 22.415], [7.404, 9.404, 18.102], [8.993, 5.944, 21.924], [9.03, 7.695, 23.877], [3.746, 5.939, 21.924], [2.487, 9.446, 23.505], [3.743, 2.446, 21.929], [5.151, 4.188, 22.415], [7.601, 7.713, 20.085], [6.267, 5.937, 22.124], [8.09, 5.868, 16.011], [9.761, 2.251, 18.127], [1.482, 1.029, 16.475], [2.854, 4.282, 11.078], [0.756, 4.139, 17.768], [9.847, 2.673, 11.161], [6.012, 2.611, 15.564], [2.488, 10.26, 18.449], [8.754, 1.108, 12.199], [5.015, 6.05, 18.338], [0.974, 5.293, 14.152], [9.126, 7.717, 16.284], [4.884, 9.306, 18.316], [0.24, 0.716, 14.363], [5.204, 6.325, 13.964], [4.714, 0.714, 20.221], [7.657, 5.375, 14.016], [1.745, 6.268, 11.857], [7.577, 2.769, 14.179], [7.418, 9.44, 15.614], [1.356, 7.714, 16.647], [2.426, 3.72, 13.264], [3.401, 9.223, 15.7]]}, "structure_after_r2SCAN": {"cell_angstrom": [10.5, 10.5, 29.0], "elements": "O O O O Si O Si O O O O O Si O O Si Si Si O Si Si O O O Si O Si O O Si O O O Si O O O O O Si Si O O Si O O O O O Si Si O O O O O O Si Si O Si O O O Si Si O O Si O O Si O Hf Hf O O O O O O O O O O O O Hf O O Hf Hf O O O Hf Hf O O Hf O Hf Hf O Hf Hf Hf Hf O O Hf O Hf O O O O O O O O O O Hf O O O O Hf Hf Hf Hf O O O O Hf O Hf O O Hf O O Eu La Eu Eu O O O Eu O O La La O O O O La O O O", "tags": "01001111001000010100011011110001001000001110110010001011111100011010110121211222221112211222122211121112112111222212111121112122211212222221211111111111111111111111", "positions_angstrom": [[7.958, 3.794, 7.419], [6.151, 8.497, 9.767], [5.118, 6.359, 5.119], [9.864, 5.05, 5.868], [3.021, 9.424, 9.382], [0.902, 3.325, 9.735], [3.5, 3.562, 14.555], [9.594, 0.583, 15.6], [9.252, 0.925, 7.57], [0.346, 1.408, 5.438], [5.014, 4.054, 11.617], [6.62, 9.999, 7.433], [1.799, 3.466, 8.382], [5.679, 4.941, 7.208], [5.818, 0.955, 5.26], [1.528, 7.716, 11.053], [1.825, 1.175, 6.115], [7.006, 8.051, 11.064], [1.164, 7.209, 6.326], [4.845, 2.131, 5.811], [5.746, 4.946, 5.575], [6.502, 3.515, 9.489], [6.355, 1.718, 11.505], [1.703, 10.051, 6.121], [1.025, 0.097, 10.979], [6.207, 7.226, 12.166], [8.413, 4.316, 13.222], [7.732, 3.999, 11.703], [5.318, 7.782, 7.449], [0.31, 5.913, 6.9], [3.46, 8.271, 5.774], [4.084, 2.07, 14.94], [8.858, 8.914, 8.6], [5.643, 9.071, 8.382], [3.0, 8.152, 10.424], [2.117, 8.838, 8.199], [7.311, 4.863, 5.11], [4.976, 3.59, 5.059], [1.847, 2.175, 7.403], [2.095, 8.552, 6.601], [9.447, 7.506, 9.222], [1.59, 9.551, 14.282], [10.358, 0.276, 9.842], [9.296, 1.217, 5.941], [10.018, 4.224, 12.832], [3.255, 3.824, 8.975], [4.357, 10.012, 8.7], [9.771, 6.56, 7.925], [8.326, 7.255, 10.418], [6.4, 3.652, 7.892], [5.002, 7.804, 5.849], [8.697, 2.614, 5.365], [0.391, 7.451, 9.93], [8.28, 0.032, 5.392], [7.881, 0.656, 9.776], [0.943, 1.364, 11.949], [4.872, 4.444, 14.525], [9.068, 0.005, 8.875], [7.556, 0.592, 11.395], [10.808, 6.654, 18.004], [6.719, 10.214, 5.796], [3.318, 1.574, 5.537], [5.481, 2.404, 7.321], [0.956, 9.129, 11.696], [10.885, 8.022, 17.096], [8.514, 4.124, 5.923], [2.408, 0.192, 10.148], [6.064, 8.851, 5.171], [6.32, 3.325, 11.092], [7.301, 9.524, 11.8], [1.253, 4.799, 7.632], [2.587, 8.555, 15.033], [6.786, 2.671, 21.862], [9.324, 9.594, 19.58], [8.251, 2.669, 23.255], [10.664, 0.791, 19.988], [8.257, 4.503, 19.782], [1.533, 6.172, 21.865], [1.534, 9.676, 21.862], [1.536, 2.675, 21.872], [9.509, 9.685, 21.664], [4.298, 7.925, 23.621], [6.254, 0.72, 16.208], [8.121, 0.86, 19.768], [10.711, 4.52, 19.956], [7.104, 4.417, 23.684], [4.261, 9.686, 21.666], [6.619, 0.833, 18.351], [3.039, 7.169, 14.275], [4.296, 4.423, 23.632], [5.674, 7.92, 22.155], [8.256, 6.168, 23.254], [10.576, 7.988, 20.164], [1.859, 7.924, 23.674], [9.512, 2.672, 21.673], [5.668, 0.922, 22.154], [6.869, 4.659, 18.39], [2.449, 4.243, 15.604], [5.52, 7.946, 20.037], [10.918, 0.925, 22.157], [3.231, 4.656, 18.891], [6.767, 7.96, 18.198], [4.077, 9.433, 19.579], [7.109, 7.92, 23.68], [4.171, 6.241, 19.58], [3.992, 0.608, 16.488], [8.256, 9.673, 23.251], [4.056, 2.805, 19.5], [2.251, 2.307, 19.058], [10.26, 5.184, 15.676], [3.006, 6.172, 23.251], [6.783, 9.671, 21.865], [3.004, 2.673, 23.259], [9.543, 4.424, 23.628], [8.189, 6.247, 17.978], [1.852, 0.922, 23.683], [6.924, 7.618, 16.02], [7.09, 4.712, 16.381], [10.708, 9.441, 17.955], [4.848, 2.171, 17.76], [9.543, 0.921, 23.629], [3.022, 7.793, 19.377], [5.491, 4.353, 19.985], [9.558, 6.281, 19.61], [7.1, 0.922, 23.68], [7.454, 2.693, 18.147], [4.294, 0.925, 23.628], [1.855, 4.426, 23.686], [10.921, 7.924, 22.152], [9.157, 2.649, 19.563], [1.165, 0.9, 18.144], [10.92, 4.421, 22.16], [7.924, 9.705, 17.858], [9.51, 6.174, 21.668], [9.548, 7.926, 23.621], [4.263, 6.169, 21.668], [3.005, 9.676, 23.249], [4.261, 2.677, 21.673], [5.668, 4.418, 22.159], [8.125, 7.944, 19.707], [6.785, 6.168, 21.869], [8.536, 6.105, 15.905], [10.302, 2.471, 17.95], [2.034, 1.264, 16.347], [2.968, 4.404, 11.01], [1.252, 4.352, 17.668], [9.826, 2.739, 11.088], [6.341, 2.876, 15.469], [2.991, 10.437, 18.244], [8.814, 1.075, 12.243], [5.535, 6.271, 18.105], [1.244, 5.486, 14.03], [9.64, 7.926, 16.024], [5.386, 9.561, 18.051], [0.749, 1.147, 14.348], [5.44, 6.69, 14.229], [5.255, 0.937, 19.984], [8.001, 5.74, 13.93], [1.75, 6.336, 11.858], [7.968, 3.076, 14.13], [7.992, 9.772, 15.319], [1.824, 7.97, 16.378], [2.558, 3.696, 13.202], [3.938, 9.38, 15.482]]}, "run_times": ["melt and quench of 2 cells with the learned potential PET-MAD, 64 runs (164 atoms): 2,066 to 4,894 s each on 4 vCPUs (AMD EPYC, Intel Xeon).", "r²SCAN relaxation in VASP, 127 runs (164 atoms): 2,316 to 6,812 s each on 16 vCPUs (AMD EPYC, Intel Xeon).", "HSE06 single point in VASP, 4 runs (164 atoms): 1,960 to 2,099 s each on 16 vCPUs (AMD EPYC)."]}